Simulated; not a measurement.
{"formula": "Fe2MnSi", "space_group": "Fm-3m", "property": "Bader charges", "method": {"name": "r²SCAN, with Bader's analysis of the density", "program": "our DFT code", "known_error": "In our tests on over 100 crystals, our DFT code's and VASP's mean charges of an element differed by 0.01 e in the median, and by about 0.3 e at most, in perchlorates, where our DFT code's match a calculation with all the electrons."}, "notes": ["A Bader charge is not an oxidation state: in a salt it's usually smaller, and in an alloy it also counts how the atoms share the space.", "Our own script averages the atoms' charges, and gives any maximum of the density on a bond between two like atoms of a non-metal or metalloid to those atoms.", "Electrons between the atoms, as in an electride, count as an atom's unless the density has a maximum there.", "The remaining notes are on the crystal's structure and ground state.", "A real form can lie above another if it is made at high pressure or temperature. DFT can also misrank two forms, as r²SCAN puts rutile above anatase, and hcp Co above bcc.", "r²SCAN puts the magnetic metals Cr, Fe and Co too low in energy beside many of their compounds, so one that has been made can seem unstable, most of all where that element is among its competing phases.", "r²SCAN can give a metal moments that are too large, or that the real one lacks, and can choose the wrong order."], "caution": "The crystal's structure or ground state is in some doubt; see the notes after the results.", "values": {"mean_charges_e": {"Fe": -0.27, "Mn": 0.54, "Si": -0.01}, "mean_basin_volumes_Å3": {"Fe": 11.0, "Mn": 9.5, "Si": 11.7}}, "structure": {"cell": {"a": 5.57}, "sites": [["Fe", "8c", 0.25, 0.25, 0.25], ["Mn", "4a", 0, 0, 0], ["Si", "4b", 0.5, 0.5, 0.5]], "relaxed_in": "r²SCAN", "starting_structure": "a calculated one from the Materials Project"}, "ground_state": {"method": "r²SCAN", "program": "our DFT code", "energy_above_hull_meV_per_atom": 84, "magnetic_order": "antiferromagnetic"}, "notes_on_the_results": {"notes": ["The remaining notes are on the crystal's structure and ground state.", "Another structure of this formula, one built by analogy with a form of Fe₂CoSi, in space group F-43m, lies 6 meV per atom below the crystal.", "In its magnetic order, a distortion strains the crystal by up to 0.4% and shifts atoms by up to 0.03 Å, which is averaged out in the structure that is given."]}, "run_times": {"this_property": ["Our DFT code, r²SCAN single point with Bader charges (8 atoms, 2,916 k-points, spin-polarised): 15 s on 16 vCPUs (AMD EPYC)."]}}